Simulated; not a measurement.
{"step": "H in the O vacancy → the vacancy + H on a nearby anion, in a cell of charge +1", "site": "a vacancy of O", "place": "5.2 Å into the amorphous Al₂O₃ from interface 1, the upper As-terminated (001) face of In₀.₅Ga₀.₅As under Al₂O₃", "stack": "Al₂O₃ on As-terminated In₀.₅Ga₀.₅As(001)", "series": ["the reactions of one O vacancy (at O140, a vacancy of O) in a stack of Al₂O₃ on As-terminated In₀.₅Ga₀.₅As(001), by the reagent", "the step H in the O vacancy → the vacancy + H on a nearby anion, in a cell of charge +1, at the O vacancy of amorphous Al₂O₃ in a stack of Al₂O₃ on As-terminated In₀.₅Ga₀.₅As(001), by its depth at interface 1, the upper As-terminated (001) face of In₀.₅Ga₀.₅As under Al₂O₃"], "model": "The clean cell has 247 atoms and is 11.8 × 11.7 Å in the plane. It repeats 20 Å of In₀.₅Ga₀.₅As and 12 Å of amorphous Al₂O₃, with no vacuum. The cell is a periodic stack of 20 Å of In₀.₅Ga₀.₅As(001), at its own r²SCAN lattice in the plane, and 12 Å of amorphous Al₂O₃, of about 3.2 g/cm³. The alloy is ordered, with In and Ga in alternate planes that are normal to the interface. The channel's two faces have 13 As–Al and 4 As–H bonds, and 4 As–As between their own atoms. The film has just enough oxygen to close every shell. The learned potentials NEP89 and PET-MAD melted the film and cooled it over about 110 ps, with restraints that kept the faces' chosen bonds, the layers and a small dipole, and kept it from crystallising. It was chosen from several such quenches for a clean gap and a weak field in the channel, in r²SCAN. r²SCAN made and undid 12 defects in it, to let it settle, and relaxed its atoms and its period. A real interface has many local structures, and this is only one model. Its faces' As was allowed to bond to the film's metal but not to O, which sets a large dipole. Seven As atoms there are threefold. In HSE06 the film's bands, and probably its defects' levels with them, lie 1.7 eV lower against the channel than on a cation-terminated (001) face, and the barrier for electrons is 1.1 eV in place of 2.8. Measured barriers are nearer the latter.", "method": "Plane-wave PAW DFT in our DFT code, with waves that fade out about a cutoff of 510 eV and end at 561, the one k-point (¼, ¼, ¼) and 0.01 eV of Gaussian smearing. A model of springs sketched routes for this step, with its possible partners and the sides from which they meet. A learned potential followed those, and proposed 4 routes. The meta-GGA r²SCAN took a single point at each one's top, and relaxed the ends of each, with all atoms free in a fixed lattice. It ran a climbing-image nudged elastic band of five inner images on 1 of them. The screened hybrid HSE06 then relaxed that route's ends and band again. The values in the double range-separated hybrid HISS are single points on HSE06's structures. A charge's periodic images are removed by this study's own solution of Komsa and Pasquarello's model for layered dielectrics. A band edge is the bulk's in the same functional, lined up by the potential in its layer. Every functional's start, top and end were solved with a search for lower electronic states. This is one step at one site of one model, and another mechanism can be lower. The energies have no vibrations, tunnelling or temperature.", "known_errors": "Against 10 measured activation energies of H₂'s reaction with dangling bonds and of the H's loss, with zero-point terms, HSE06 was 0.35 eV off on average (16% of their size). That missed our marks, but beat predicting no change between like cases. The others' mean misses were: HISS 0.36 eV (17%), r²SCAN 0.39 eV (18%). At the Si and Ge of a channel, its barriers counted from H₂ in the gas were on average 0.33 eV too low (21%), and its energies to free an H atom 0.48 eV too high (18%). Some of the measured barriers count from H₂ dissolved in the oxide, which could move that first error by 0.1 eV (6%) either way. Those are all in Si, SiGe, SiC or SiO₂, and no other material's, passivant's or step's energy was checked. In 162 cases drawn at random, a wider search from another seed found a top over 0.1 eV lower in r²SCAN for 11, by up to 1.05 eV (65% of its barrier). In 124 cases, VASP's r²SCAN barrier on the same structures differed by 0.01 eV on average (0.9%).", "notes": ["In r²SCAN another route's end, with the products placed otherwise, lies 0.08 eV under this one's, so the barrier from there is that much higher."], "conventions": "The reaction energy is the end's less the start's. Each is this route's own local minimum, with the reactants or the products side by side, and their lowest form can lie well under it. Atoms keep their numbers in the clean stack, but for added ones and the site's own H, which follow those, and z runs across the layers. Each near atom is given in one periodic image, so a bond may cross the cell's edge. An IAO charge is an atom's charge in our DFT code's intrinsic atomic orbitals. This thin cell's gap is wider than the bulk's, so it can hold a carrier on atoms that it would leave in a thick layer.", "bonds_in_HSE06": {"broken": ["Al118–O231", "O134–Al199", "Al150–H248", "Al185–H248", "O224–Al240"], "formed": ["O224–H248", "O231–Al240"]}, "barrier_eV": {"HSE06": 3.16, "HISS": 3.48, "r²SCAN": 3.21}, "reverse_barrier_eV": {"HSE06": 0.21, "HISS": 0.26, "r²SCAN": 0.14}, "reaction_energy_eV": {"HSE06": 2.94, "HISS": 3.22, "r²SCAN": 3.07}, "agreement_of_the_functionals": {"spread_of_the_barrier": "0.32 eV, or 10% of HSE06's barrier", "all_give_the_reaction_energy_one_sign": true}, "paths": {"HSE06": {"distance_along_it_angstrom": [0.0, 0.69, 1.3, 2.03, 2.59, 3.08, 3.54], "uncorrected_energy_eV": [0.0, 0.29, 1.31, 3.19, 3.04, 3.02, 2.99], "lengths_angstrom": {"Al118–O231": [2.02, 2.13, 2.23, 2.25, 2.28, 2.33, 2.37], "O134–Al199": [1.96, 1.99, 2.01, 2.06, 2.17, 2.51, 2.82], "Al150–H248": [1.86, 1.99, 1.96, 1.92, 2.11, 2.2, 2.26], "Al185–H248": [1.7, 1.67, 1.8, 2.36, 2.82, 2.9, 2.94], "O224–Al240": [1.8, 1.93, 2.39, 2.65, 2.7, 2.77, 2.85], "O224–H248": [2.53, 2.42, 1.98, 1.17, 0.98, 0.97, 0.97], "O231–Al240": [2.71, 2.34, 2.04, 1.95, 1.93, 1.93, 1.92]}}, "r²SCAN": {"distance_along_it_angstrom": [0.0, 0.47, 1.02, 1.57, 2.05, 2.71, 3.49], "uncorrected_energy_eV": [0.0, 0.08, 0.69, 2.2, 3.24, 3.17, 3.11], "lengths_angstrom": {"Al118–O231": [2.01, 2.05, 2.15, 2.2, 2.21, 2.29, 2.37], "O134–Al199": [1.96, 1.97, 1.99, 2.02, 2.05, 2.27, 2.84], "Al150–H248": [1.87, 1.95, 1.99, 1.92, 1.93, 2.15, 2.27], "Al185–H248": [1.7, 1.69, 1.72, 2.06, 2.44, 2.85, 2.95], "O224–Al240": [1.8, 1.83, 2.1, 2.41, 2.58, 2.73, 2.86], "O224–H248": [2.54, 2.51, 2.24, 1.7, 1.15, 0.99, 0.97], "O231–Al240": [2.69, 2.48, 2.18, 2.02, 1.96, 1.93, 1.92]}}}, "hydrogen's_vibrations_in_r²SCAN": {"moving_atoms_with_all_others_held": ["H248"], "harmonic_modes_per_cm": {"start": [728, 1244, 1584], "top": ["865i", 900, 1543], "end": [624, 795, 3435]}, "zero_point_energy_to_add_eV": {"barrier": {"H": -0.069, "D": -0.049}, "reverse_barrier": {"H": -0.149, "D": -0.106}, "reaction_energy": {"H": 0.08, "D": 0.057}}}, "rates": {"about": "Estimates as (kT/h) exp(−barrier/kT), with any zero-point term above, and with no entropy or tunnelling. They are for atoms that already lie as at that end, so the supply of a reactant isn't in them. A barrier under 0.15 eV has none, nor has a path with no top between its ends, or an end that is held or that lies over a dip. The isotope ratio is from the harmonic partition functions of the modes above. An error of 0.1 eV is a factor of 18 at 125 °C, and of 6 at 400 °C.", "forward at 125 °C": {"log10_per_second": {"HSE06": -26.2, "HISS": -30.3, "r²SCAN": -26.8}, "spread_in_decades": 4.1, "rate_over_that_with_D_for_every_moving_H": 1.9}, "forward at 400 °C": {"log10_per_second": {"HSE06": -10.0, "HISS": -12.4, "r²SCAN": -10.4}, "spread_in_decades": 2.4, "rate_over_that_with_D_for_every_moving_H": 1.6}}, "electrons_in_HSE06": {"gap of In₀.₅Ga₀.₅As, eV": 0.52, "start": {"iao_charges": {"H248": -0.26, "Al234": 1.38, "Al185": 1.23, "Al150": 1.27, "O224": -0.9}}, "top": {"iao_charges": {"H248": 0.21, "Al234": 1.33, "Al185": 0.89, "Al150": 1.21, "O224": -0.85}, "localised orbitals over the valence edge of In₀.₅Ga₀.₅As": [{"eV": -0.69, "spin": "both", "filling": 1.0, "largest_shares": {"H248": 0.21, "Al185": 0.16, "O224": 0.09, "O228": 0.05}}]}, "end": {"iao_charges": {"H248": 0.38, "Al234": 1.32, "Al185": 0.89, "Al150": 1.08, "O224": -0.78}, "localised orbitals over the valence edge of In₀.₅Ga₀.₅As": [{"eV": -0.38, "spin": "both", "filling": 1.0, "largest_shares": {"Al185": 0.26, "Al150": 0.13, "H248": 0.11, "O228": 0.07}}]}}, "ends_in_HSE06": {"start": [{"atom": "H248", "bonds_angstrom": {"Al185": 1.698, "Al150": 1.862}, "bond_angles_degrees": [99.0]}, {"atom": "Al234", "bonds_angstrom": {"O237": 1.762, "O183": 1.784, "O206": 1.786, "O211": 1.808}, "bond_angles_degrees": [91.2, 98.6, 100.2, 114.1, 124.1, 126.3]}, {"atom": "Al185", "bonds_angstrom": {"H248": 1.698, "O229": 1.779, "O217": 1.805, "O170": 1.835, "O228": 1.851}}, {"atom": "Al150", "bonds_angstrom": {"O224": 1.77, "O228": 1.809, "O134": 1.812, "H248": 1.862, "O195": 1.899}}, {"atom": "O224", "bonds_angstrom": {"Al150": 1.77, "Al240": 1.8, "Al124": 1.906}, "bond_angles_degrees": [94.8, 131.1, 133.1]}], "end": [{"atom": "H248", "bonds_angstrom": {"O224": 0.969}}, {"atom": "Al234", "bonds_angstrom": {"O183": 1.806, "O237": 1.807, "O211": 1.81, "O206": 1.829}, "bond_angles_degrees": [89.7, 93.8, 96.8, 106.9, 126.9, 136.0]}, {"atom": "Al185", "bonds_angstrom": {"O229": 1.818, "O217": 1.833, "O170": 1.895, "O228": 1.935}, "bond_angles_degrees": [86.5, 86.6, 86.7, 92.4, 123.9, 171.0]}, {"atom": "Al150", "bonds_angstrom": {"O134": 1.777, "O228": 1.812, "O224": 1.879, "O195": 1.941}, "bond_angles_degrees": [88.2, 94.6, 98.4, 102.8, 112.7, 147.2]}, {"atom": "O224", "bonds_angstrom": {"H248": 0.969, "Al150": 1.879, "Al124": 1.891}, "bond_angles_degrees": [100.0, 120.4, 127.3]}]}, "near_atoms_in_HSE06_angstrom": {"start": {"H248": [0.45, -0.48, -0.97], "O224": [0.98, 0.58, 1.26], "Al150": [1.62, 0.84, -0.37], "Al185": [0.13, 0.14, -2.52], "Al234": [-0.27, -2.46, 1.11], "O237": [1.42, -1.95, 1.02], "O228": [0.89, 1.67, -1.8], "Al124": [0.08, 1.77, 2.45], "O183": [-0.55, -1.38, 2.5], "O211": [-1.35, -2.65, -0.33], "O244": [0.35, 2.99, 1.11], "Al240": [1.21, -0.72, 2.49], "O195": [3.11, -0.03, -1.16], "O136": [-1.76, 1.49, 2.49], "O217": [-1.3, 1.14, -3.0], "O174": [-1.45, 2.97, -0.99], "Al230": [-0.74, -2.76, -2.07], "O134": [2.76, 2.19, 0.03], "O229": [-0.58, -1.37, -3.13], "O209": [-3.26, -0.74, 1.14], "O131": [0.91, 0.71, 3.66], "O170": [1.66, -0.21, -3.47], "O215": [1.05, -2.98, -2.27], "Al165": [2.03, 3.67, 0.84], "Al119": [3.19, 0.56, -2.88], "Al118": [-1.01, -1.99, 4.23], "O231": [0.8, -2.86, 4.09], "Al199": [3.81, 3.21, -1.27]}, "top, those over 0.1 Å from the start": {"H248": [0.0, 0.0, 0.0], "O224": [0.51, 0.53, 0.91], "Al185": [0.05, 0.07, -2.36], "Al234": [-0.26, -2.33, 1.05], "O237": [1.48, -1.9, 1.21], "O228": [0.98, 1.69, -1.86], "Al124": [0.01, 1.66, 2.33], "Al240": [1.21, -1.11, 2.88], "O134": [2.75, 2.16, 0.13], "O131": [1.06, 0.66, 3.42], "Al118": [-1.18, -1.95, 4.26], "O231": [0.92, -2.7, 3.97]}, "end, those over 0.1 Å from the start": {"H248": [-0.57, 0.26, 0.38], "O224": [0.19, 0.55, 0.92], "Al150": [1.5, 0.69, -0.41], "Al234": [-0.25, -2.33, 1.07], "O237": [1.48, -1.86, 1.23], "Al124": [-0.07, 1.69, 2.41], "O183": [-0.62, -1.45, 2.6], "O244": [0.29, 3.03, 1.22], "Al240": [1.2, -1.17, 2.95], "O136": [-1.89, 1.47, 2.57], "Al230": [-0.75, -2.59, -2.05], "O134": [2.5, 1.84, 0.5], "O229": [-0.61, -1.38, -3.33], "O131": [1.05, 0.63, 3.39], "Al165": [2.01, 3.56, 0.9], "Al118": [-1.26, -1.96, 4.28], "O231": [0.96, -2.76, 3.99], "Al199": [3.96, 3.29, -1.43]}}, "other_routes_in_r²SCAN": ["Its end relaxed to the start's bonds, or most of the way."], "run_times": ["r²SCAN relaxation in our DFT code (247 atoms): 162 s on 16 vCPUs (AMD EPYC).", "r²SCAN single point with a search for lower states in our DFT code, 4 runs (247 atoms): 108 to 449 s each on 32 vCPUs (AMD EPYC, Intel Xeon).", "sketches of the reaction's routes from a model of springs: 4 s on 2 vCPUs (Intel Xeon).", "searches for saddles and their ends with a learned potential, and not DFT (247 atoms): 57 s on one shared H100.", "r²SCAN single point in our DFT code, 4 runs (247 atoms): 91 to 168 s each on 16 vCPUs (AMD EPYC, Intel Xeon).", "r²SCAN relaxation of a reaction's end in our DFT code, 8 runs (247 atoms): 188 to 593 s each on 16 vCPUs (AMD EPYC, AMD EPYC 9755, Intel Xeon).", "r²SCAN elastic band in our DFT code (247 atoms): 1,406 s on 32 vCPUs (Intel Xeon).", "HSE06 relaxation in our DFT code (247 atoms): 280 s on 32 vCPUs (AMD EPYC).", "HSE06 single point with a search for lower states in our DFT code (247 atoms): 54 s on one H200.", "HSE06 relaxation of a reaction's end in our DFT code, 2 runs (247 atoms): 19 to 28 s each on one H100.", "HSE06 elastic band in our DFT code (247 atoms): 141 s on one H100.", "HSE06 single point with a search for lower states in our DFT code, 3 runs (247 atoms): 55 to 66 s each on one H100.", "HISS single point with a search for lower states in our DFT code, 3 runs (247 atoms): 73 to 102 s each on one H100.", "HISS single point with a search for lower states in our DFT code (247 atoms): 81 s on one H200.", "r²SCAN displacements of hydrogen in our DFT code, 3 runs (247 atoms): 356 to 562 s each on 16 vCPUs (AMD EPYC, Intel Xeon)."]}